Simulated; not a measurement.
{"material": "KTa₀.₂₅Nb₀.₇₅O₃/LaScO₃ on DyScO₃(001)", "family": "junctions of perovskite oxides", "design": {"substrate": "DyScO3", "face": "001", "first": "KTa0.25Nb0.75O3", "second": "LaScO3"}, "junction": "KTa₀.₂₅Nb₀.₇₅O₃/LaScO₃ on DyScO₃(001)", "structure": "perovskite", "substrate": "DyScO₃", "face": "(001)", "method": {"program": "dft", "version": "0.2.0 for most permittivities and relaxations of superlattices", "settings": "PAW at 520 eV. Each layer is relaxed in r²SCAN as a strained bulk crystal. Its band edges are those of a dielectric-dependent hybrid, which is PBE0 with its share of exact exchange set once to the inverse of the layer's electronic permittivity in r²SCAN. r²SCAN adds the shifts from a finer k-mesh and from spin–orbit coupling. The potentials at the atoms of an r²SCAN superlattice line up the two layers, whose middles are held while the interfaces relax, and the barriers are the mean of its two interfaces'."}, "check_against_measurements": {"summary": "The barrier for holes was compared with five measured junctions (Schafranek et al., 2011; Treske et al., 2015; Baniecki et al., 2017; Kim et al., 2019; Hoffmann et al., 2026), which are too few for a verdict. Two of the five are photoemission values that their authors think 0.3 and 0.4 eV too small, and two more junctions were left out since laboratories disagree. Its mean error was 0.58 eV in a value, more than the measured values' mean size of 0.34 eV, and 0.43 eV in a change between two junctions, which beats predicting no change (0.73 eV) only through one of the five. Two barriers calculated as 1.1 eV were measured as 0.16 and 0.30 eV, and one calculated as −0.54 eV as 0.15 eV. HSE06, which hadn't been chosen beforehand, did better on the same five, with 0.37 eV in a value and 0.16 eV in a change. The barrier for electrons did worse than predicting no change, with a mean error of 1.2 eV on six junctions, whose values were derived from valence offsets and gaps, or from tunnelling fits that their authors call underestimates (Kim et al., 2017 and 2019; Cho et al., 2021). Alloys and the gaps are unchecked.", "properties": {"barrier for holes": {"bar": "missed, with too few cases, an error in a change of 0.43 eV, against a bar of 0.35 and 0.73 for predicting no change, and an error in a value of 0.58 eV, against a bar of 0.17", "least_change_taken_as_resolved": "0.75 eV"}}, "failed": {"barrier for electrons": "an error in a change of 0.83 eV, against a bar of 0.13 and 0.27 for predicting no change"}}, "warnings": "An alloy is one small ordered cell, the interfaces are undoped, and the atoms don't vibrate. Whether a layer could be grown, or would relax its strain, separate or take another structure, is untested. Each bulk layer keeps a centre of inversion, so a ferroelectric is calculated unpolarised. The superlattice's free planes can polarise. In five junctions with a titanate, barring their moves in the plane changed the r²SCAN line-up by up to 0.05 eV. Relaxed in the DFT code's r²SCAN, eleven alloys' lattice constants lay from 0.1% below to 0.8% above the interpolated ones, so an alloy's strains can be out by that much. Two B cations in equal amounts are in rock-salt order, whose gap may be far from a random alloy's. The layers share an AO plane at one interface and a BO₂ plane at the other, and the barriers are the mean of the two. Those planes leave no charge even where the cations' valences differ, so any electron gas is left out.", "definitions": "The barrier for electrons is the second layer's conduction edge less the first's, and that for holes is the first's valence edge less the second's. Of the four methods, the last is the result, and the only one that the check against measurements speaks of. The substrate only sets the lattice in the plane. Strain is positive under tension, against a lattice that in an alloy is interpolated linearly between calculated ones.", "barriers_from_the_first_layer_into_the_second_eV": {"r²SCAN": {"electrons": 2.731, "holes": -0.275}, "HSE06": {"electrons": 3.159, "holes": -0.267}, "dielectric-dependent hybrid": {"electrons": 3.183, "holes": -0.082}, "that hybrid with spin–orbit coupling": {"electrons": 3.21, "holes": -0.083}}, "calculated_alignment": "between straddling and staggered, as one barrier is under 0.1 eV", "layers": [{"material": "KTa₀.₂₅Nb₀.₇₅O₃", "is_an_ordered_model_of_an_alloy": true, "strains_along_the_cell_vectors_in_the_plane_percent": [-1.45, -1.45], "principal_strains_in_the_plane_percent": [-1.45, -1.45], "strain_along_the_growth_percent": 0.57, "mean_bonds_A": {"Ta–O": 1.981, "Nb–O": 1.982}, "mean_B_O_B_angles_degrees": {"in the plane": 180.0, "across the plane": 180.0}, "electronic_permittivity_r2scan": 5.46, "share_of_exact_exchange": 0.183, "orbitals_of_the_edges_r2scan": {"valence": {"O 2p": 1.0}, "conduction": {"Ta 5d": 0.013, "Nb 4d": 0.987}}, "gap_eV": {"r²SCAN": 2.043, "HSE06": 2.932, "dielectric-dependent hybrid": 3.11, "that hybrid with spin–orbit coupling": 3.085}, "structure_before_relaxing_A": {"symbols": ["O", "O", "O", "O", "O", "O", "O", "O", "O", "O", "O", "O", "Ta", "Nb", "Nb", "Nb", "K", "K", "K", "K"], "cell": [[5.567, 0.0, 0.0], [0.0, 5.567, 0.0], [0.0, 0.0, 8.059399]], "positions": [[1.252575, 1.530925, -0.201482], [4.036075, 1.252575, 0.201482], [1.530925, 4.314425, -0.201482], [4.314425, 4.036075, 0.201482], [0.278354, 0.0, 2.01485], [2.505146, 2.7835, 2.01485], [1.252575, 1.530925, 4.231182], [4.036075, 1.252575, 3.828217], [1.530925, 4.314425, 4.231182], [4.314425, 4.036075, 3.828217], [-0.278354, 0.0, 6.044549], [3.061854, 2.7835, 6.044549], [0.0, 0.0, 0.0], [2.7835, 2.7835, 0.0], [0.0, 0.0, 4.029699], [2.7835, 2.7835, 4.029699], [2.7835, 0.0, 2.01485], [0.0, 2.7835, 2.01485], [2.7835, 0.0, 6.044549], [0.0, 2.7835, 6.044549]]}, "structure_after_relaxing_A": {"symbols": ["O", "O", "O", "O", "O", "O", "O", "O", "O", "O", "O", "O", "Ta", "Nb", "Nb", "Nb", "K", "K", "K", "K"], "cell": [[5.567, 0.0, 0.0], [0.0, 5.567, 0.0], [8e-06, 4.4e-05, 8.034581]], "positions": [[1.391503, 1.39189, 8.034596], [4.175184, 1.391524, -1e-06], [1.391824, 4.17552, 8.034583], [4.175505, 4.175154, -1.5e-05], [-3.5e-05, 4.9e-05, 2.005352], [2.783474, 2.78352, 2.009952], [1.391081, 1.391422, 4.017277], [4.17556, 1.391041, 4.017294], [1.391448, 4.176003, 4.017288], [4.175927, 4.175622, 4.017305], [5.567043, -4e-06, 6.029229], [2.783534, 2.783525, 6.02463], [-0.0, -0.0, 0.0], [2.7835, 2.7835, 0.0], [4e-06, 2.2e-05, 4.017291], [2.783504, 2.783522, 4.017291], [2.783529, 4e-06, 2.011445], [1.1e-05, 2.783519, 2.011459], [2.783479, 4.1e-05, 6.023136], [-3e-06, 2.783525, 6.023122]]}}, {"material": "LaScO₃", "is_an_ordered_model_of_an_alloy": false, "strains_along_the_cell_vectors_in_the_plane_percent": [-2.9, -2.9], "principal_strains_in_the_plane_percent": [-2.9, -2.9], "strain_along_the_growth_percent": 2.51, "mean_bonds_A": {"Sc–O": 2.08}, "mean_B_O_B_angles_degrees": {"in the plane": 147.7, "across the plane": 151.8}, "electronic_permittivity_r2scan": 4.66, "share_of_exact_exchange": 0.215, "orbitals_of_the_edges_r2scan": {"valence": {"O 2p": 0.958, "Sc 3p": 0.005, "La 5p": 0.011, "La 5d": 0.019, "La 4f": 0.006}, "conduction": {"O 2p": 0.029, "Sc 3d": 0.633, "La 5d": 0.12, "La 4f": 0.216}}, "gap_eV": {"r²SCAN": 4.498, "HSE06": 5.824, "dielectric-dependent hybrid": 6.212, "that hybrid with spin–orbit coupling": 6.212}, "structure_before_relaxing_A": {"symbols": ["O", "O", "O", "O", "O", "O", "O", "O", "O", "O", "O", "O", "Sc", "Sc", "Sc", "Sc", "La", "La", "La", "La"], "cell": [[5.567, 0.0, 0.0], [0.0, 5.567, 0.0], [0.0, 0.0, 8.25119]], "positions": [[1.252575, 1.530925, -0.206297], [4.036075, 1.252575, 0.206297], [1.530925, 4.314425, -0.206297], [4.314425, 4.036075, 0.206297], [0.278326, 0.0, 2.062798], [2.505174, 2.7835, 2.062798], [1.252575, 1.530925, 4.331892], [4.036075, 1.252575, 3.919298], [1.530925, 4.314425, 4.331892], [4.314425, 4.036075, 3.919298], [-0.278326, 0.0, 6.188393], [3.061826, 2.7835, 6.188393], [0.0, 0.0, 0.0], [2.7835, 2.7835, 0.0], [0.0, 0.0, 4.125595], [2.7835, 2.7835, 4.125595], [2.7835, 0.0, 2.062798], [0.0, 2.7835, 2.062798], [2.7835, 0.0, 6.188393], [0.0, 2.7835, 6.188393]]}, "structure_after_relaxing_A": {"symbols": ["O", "O", "O", "O", "O", "O", "O", "O", "O", "O", "O", "O", "Sc", "Sc", "Sc", "Sc", "La", "La", "La", "La"], "cell": [[5.567, 0.0, 0.0], [0.0, 5.567, 0.0], [0.0, 0.0, 8.310597]], "positions": [[1.124443, 1.661438, 7.885599], [3.907943, 1.122062, 0.424998], [1.659057, 4.444938, 7.885599], [4.442557, 3.905562, 0.424998], [0.506099, 0.13057, 2.077649], [2.277401, 2.91407, 2.077649], [1.124443, 1.661438, 4.580296], [3.907943, 1.122062, 3.730301], [1.659057, 4.444938, 4.580296], [4.442557, 3.905562, 3.730301], [5.060901, -0.13057, 6.232948], [3.289599, 2.65293, 6.232948], [0.0, -0.0, 0.0], [2.7835, 2.7835, 0.0], [-0.0, -0.0, 4.155298], [2.7835, 2.7835, 4.155298], [2.846686, -0.208468, 2.077649], [-0.063186, 2.575032, 2.077649], [2.720314, 0.208468, 6.232948], [0.063186, 2.991968, 6.232948]]}}], "superlattice": {"thicknesses_A": {"KTa₀.₂₅Nb₀.₇₅O₃": 22.1, "LaScO₃": 27.0}, "atoms_held": [1, 3, 6, 8, 11, 14, 17, 20, 23, 26, 29, 31, 34, 36, 39, 42, 45, 48, 51, 53, 56, 59, 63, 66, 70, 73, 76, 79, 82, 85, 89, 92, 95, 98, 102, 105, 108, 111, 115, 118], "structure_before_relaxing_A": {"symbols": ["O", "O", "O", "O", "O", "O", "O", "O", "O", "O", "O", "O", "O", "O", "O", "O", "O", "O", "O", "O", "O", "O", "O", "O", "O", "O", "O", "O", "O", "O", "O", "O", "O", "Ta", "Ta", "Ta", "Nb", "Nb", "Nb", "Nb", "Nb", "Nb", "Nb", "Nb", "K", "K", "K", "K", "K", "K", "K", "K", "K", "K", "K", "O", "O", "O", "O", "O", "O", "O", "O", "O", "O", "O", "O", "O", "O", "O", "O", "O", "O", "O", "O", "O", "O", "O", "O", "O", "O", "O", "O", "O", "O", "O", "O", "O", "O", "O", "O", "O", "O", "O", "Sc", "Sc", "Sc", "Sc", "Sc", "Sc", "Sc", "Sc", "Sc", "Sc", "Sc", "Sc", "Sc", "La", "La", "La", "La", "La", "La", "La", "La", "La", "La", "La", "La", "La"], "cell": [[5.567, 0.0, 0.0], [0.0, 5.567, 0.0], [2.2e-05, 0.000121, 49.104538]], "positions": [[1.391495, 1.391846, 1.5e-05], [1.391503, 1.39189, 8.034596], [1.391511, 1.391934, 16.069177], [4.175192, 1.391568, 8.03458], [4.1752, 1.391612, 16.069161], [1.391816, 4.175476, 2e-06], [1.391824, 4.17552, 8.034583], [1.391832, 4.175564, 16.069164], [4.175513, 4.175198, 8.034566], [4.175521, 4.175242, 16.069147], [5.566965, 4.9e-05, 2.005352], [5.566973, 9.3e-05, 10.039933], [5.566981, 0.000137, 18.074514], [2.783474, 2.78352, 2.009952], [2.783482, 2.783564, 10.044533], [2.78349, 2.783608, 18.079114], [1.391081, 1.391422, 4.017277], [1.391089, 1.391466, 12.051858], [1.391097, 1.39151, 20.086439], [4.17556, 1.391041, 4.017294], [4.175568, 1.391085, 12.051875], [4.175576, 1.391129, 20.086456], [1.391448, 4.176003, 4.017288], [1.391456, 4.176047, 12.051869], [1.391464, 4.176091, 20.08645], [4.175927, 4.175622, 4.017305], [4.175935, 4.175666, 12.051886], [4.175943, 4.17571, 20.086467], [4.3e-05, 5.566996, 6.029229], [5.1e-05, 4e-05, 14.06381], [2.783534, 2.783525, 6.02463], [2.783542, 2.783569, 14.059211], [2.78355, 2.783613, 22.093792], [0.0, -0.0, -0.0], [8e-06, 4.4e-05, 8.034581], [1.6e-05, 8.8e-05, 16.069162], [2.783508, 2.783544, 8.034581], [2.783516, 2.783588, 16.069162], [4e-06, 2.2e-05, 4.017291], [1.2e-05, 6.6e-05, 12.051872], [2e-05, 0.00011, 20.086453], [2.783504, 2.783522, 4.017291], [2.783512, 2.783566, 12.051872], [2.78352, 2.78361, 20.086453], [2.783529, 5.567004, 2.011445], [2.783537, 4.8e-05, 10.046026], [2.783545, 9.2e-05, 18.080607], [1.1e-05, 2.783519, 2.011459], [1.9e-05, 2.783563, 10.04604], [2.7e-05, 2.783607, 18.080621], [2.783479, 4.1e-05, 6.023136], [2.783487, 8.5e-05, 14.057717], [5.566997, 2.783525, 6.023122], [5.567005, 2.783569, 14.057703], [1.3e-05, 2.783613, 22.092284], [1.124465, 1.661559, 23.747749], [1.124465, 1.661559, 32.058346], [1.124465, 1.661559, 40.368943], [3.907965, 1.122183, 24.597745], [3.907965, 1.122183, 32.908342], [3.907965, 1.122183, 41.218939], [3.907943, 1.122062, 0.424998], [1.659079, 4.445059, 23.747749], [1.659079, 4.445059, 32.058346], [1.659079, 4.445059, 40.368943], [4.442579, 3.905683, 24.597745], [4.442579, 3.905683, 32.908342], [4.442579, 3.905683, 41.218939], [4.442557, 3.905562, 0.424998], [0.506121, 0.130691, 26.250396], [0.506121, 0.130691, 34.560993], [0.506121, 0.130691, 42.87159], [2.277423, 2.914191, 26.250396], [2.277423, 2.914191, 34.560993], [2.277423, 2.914191, 42.87159], [1.124465, 1.661559, 28.753043], [1.124465, 1.661559, 37.06364], [1.124465, 1.661559, 45.374237], [3.907965, 1.122183, 27.903048], [3.907965, 1.122183, 36.213645], [3.907965, 1.122183, 44.524242], [1.659079, 4.445059, 28.753043], [1.659079, 4.445059, 37.06364], [1.659079, 4.445059, 45.374237], [4.442579, 3.905683, 27.903048], [4.442579, 3.905683, 36.213645], [4.442579, 3.905683, 44.524242], [5.060923, 5.436551, 22.095098], [5.060923, 5.436551, 30.405695], [5.060923, 5.436551, 38.716292], [5.060923, 5.436551, 47.026889], [3.289621, 2.653051, 30.405695], [3.289621, 2.653051, 38.716292], [3.289621, 2.653051, 47.026889], [2.2e-05, 0.000121, 24.172747], [2.2e-05, 0.000121, 32.483344], [2.2e-05, 0.000121, 40.793941], [2.783522, 2.783621, 24.172747], [2.783522, 2.783621, 32.483344], [2.783522, 2.783621, 40.793941], [2.7835, 2.7835, 0.0], [2.2e-05, 0.000121, 28.328045], [2.2e-05, 0.000121, 36.638642], [2.2e-05, 0.000121, 44.949239], [2.783522, 2.783621, 28.328045], [2.783522, 2.783621, 36.638642], [2.783522, 2.783621, 44.949239], [2.846708, 5.358653, 26.250396], [2.846708, 5.358653, 34.560993], [2.846708, 5.358653, 42.87159], [5.503836, 2.575153, 26.250396], [5.503836, 2.575153, 34.560993], [5.503836, 2.575153, 42.87159], [2.720336, 0.208589, 22.095098], [2.720336, 0.208589, 30.405695], [2.720336, 0.208589, 38.716292], [2.720336, 0.208589, 47.026889], [0.063208, 2.992089, 30.405695], [0.063208, 2.992089, 38.716292], [0.063208, 2.992089, 47.026889]]}, "structure_after_relaxing_A": {"symbols": ["O", "O", "O", "O", "O", "O", "O", "O", "O", "O", "O", "O", "O", "O", "O", "O", "O", "O", "O", "O", "O", "O", "O", "O", "O", "O", "O", "O", "O", "O", "O", "O", "O", "Ta", "Ta", "Ta", "Nb", "Nb", "Nb", "Nb", "Nb", "Nb", "Nb", "Nb", "K", "K", "K", "K", "K", "K", "K", "K", "K", "K", "K", "O", "O", "O", "O", "O", "O", "O", "O", "O", "O", "O", "O", "O", "O", "O", "O", "O", "O", "O", "O", "O", "O", "O", "O", "O", "O", "O", "O", "O", "O", "O", "O", "O", "O", "O", "O", "O", "O", "O", "Sc", "Sc", "Sc", "Sc", "Sc", "Sc", "Sc", "Sc", "Sc", "Sc", "Sc", "Sc", "Sc", "La", "La", "La", "La", "La", "La", "La", "La", "La", "La", "La", "La", "La"], "cell": [[5.567, 0.0, 0.0], [0.0, 5.567, 0.0], [2.2e-05, 0.000121, 49.104538]], "positions": [[1.205561, 1.497533, -0.454959], [1.391503, 1.39189, 8.034596], [1.387811, 1.395996, 16.046166], [4.175192, 1.391568, 8.03458], [4.174656, 1.401895, 16.089428], [1.495593, 4.36892, -0.464478], [1.391824, 4.17552, 8.034583], [1.385164, 4.178596, 16.047503], [4.175513, 4.175198, 8.034566], [4.166488, 4.184207, 16.087936], [5.698049, 0.014084, 1.942413], [5.566973, 9.3e-05, 10.039933], [5.623178, 0.004995, 18.070322], [2.681852, 2.793235, 2.07468], [2.783482, 2.783564, 10.044533], [2.702798, 2.790178, 18.077205], [1.361305, 1.396767, 4.057986], [1.391089, 1.391466, 12.051858], [1.349633, 1.427397, 20.233729], [4.166246, 1.380864, 3.981619], [4.175568, 1.391085, 12.051875], [4.05749, 1.282396, 19.992697], [1.3603, 4.176393, 4.055056], [1.391456, 4.176047, 12.051869], [1.510292, 4.305349, 20.265051], [4.159889, 4.203232, 3.982711], [4.175935, 4.175666, 12.051886], [4.2754, 4.08091, 19.979442], [-0.016573, 5.568359, 6.028711], [5.1e-05, 4e-05, 14.06381], [2.792612, 2.78653, 6.048327], [2.783542, 2.783569, 14.059211], [2.98875, 2.713212, 22.011552], [-0.040673, 0.016094, 0.026982], [8e-06, 4.4e-05, 8.034581], [-0.001128, 0.000812, 16.066168], [2.783508, 2.783544, 8.034581], [2.773279, 2.784987, 16.062497], [0.072076, -0.014109, 4.071707], [1.2e-05, 6.6e-05, 12.051872], [-0.042484, 0.090045, 20.097746], [2.844913, 2.767933, 3.969237], [2.783512, 2.783566, 12.051872], [2.799411, 2.892255, 20.092603], [2.816788, 5.550273, 2.019979], [2.783537, 4.8e-05, 10.046026], [2.770029, 0.019584, 18.043161], [-0.004088, 2.770168, 2.019589], [1.9e-05, 2.783563, 10.04604], [-0.004801, 2.793344, 18.049896], [2.801085, -0.002437, 6.031804], [2.783487, 8.5e-05, 14.057717], [5.577888, 2.780452, 6.034346], [5.567005, 2.783569, 14.057703], [0.032058, 2.883808, 22.189438], [1.261151, 1.545823, 23.931018], [1.124465, 1.661559, 32.058346], [1.12146, 1.662927, 40.370019], [3.950751, 1.102251, 24.446097], [3.907965, 1.122183, 32.908342], [3.903984, 1.121109, 41.213001], [4.027509, 1.184692, -0.022099], [1.780717, 4.497028, 23.872047], [1.659079, 4.445059, 32.058346], [1.658434, 4.447308, 40.368516], [4.444405, 3.920003, 24.665034], [4.442579, 3.905683, 32.908342], [4.442158, 3.904807, 41.21396], [4.405401, 4.017508, -0.024758], [0.493005, 0.100552, 26.276357], [0.506121, 0.130691, 34.560993], [0.489148, 0.12711, 42.8528], [2.313886, 2.907496, 26.271656], [2.277423, 2.914191, 34.560993], [2.28378, 2.913267, 42.84848], [1.138433, 1.658354, 28.753492], [1.124465, 1.661559, 37.06364], [1.076156, 1.695331, 45.294712], [3.919237, 1.117249, 27.897517], [3.907965, 1.122183, 36.213645], [3.871268, 1.084607, 44.554936], [1.673362, 4.442196, 28.759434], [1.659079, 4.445059, 37.06364], [1.693058, 4.483496, 45.29517], [4.470105, 3.887811, 27.926134], [4.442579, 3.905683, 36.213645], [4.470388, 3.869168, 44.564228], [5.264511, 5.551989, 22.025982], [5.065051, 5.437552, 30.411956], [5.060923, 5.436551, 38.716292], [5.164348, 5.490552, 46.993959], [3.297215, 2.649119, 30.413688], [3.289621, 2.653051, 38.716292], [3.184362, 2.682357, 46.964597], [0.061863, -0.043874, 24.215721], [2.2e-05, 0.000121, 32.483344], [-0.00623, 0.000318, 40.780602], [2.782609, 2.784045, 24.225862], [2.783522, 2.783621, 32.483344], [2.785203, 2.784042, 40.781063], [2.78608, 2.813406, -0.021565], [0.007633, -0.006174, 28.336615], [2.2e-05, 0.000121, 36.638642], [0.012898, -0.005972, 44.912924], [2.804833, 2.785647, 28.339341], [2.783522, 2.783621, 36.638642], [2.757827, 2.779542, 44.917545], [2.86366, 5.37602, 26.22365], [2.846708, 5.358653, 34.560993], [2.835191, 5.356606, 42.859474], [5.539525, 2.568718, 26.256969], [5.503836, 2.575153, 34.560993], [5.506265, 2.572977, 42.862337], [2.744873, 0.219261, 22.283269], [2.724384, 0.207996, 30.406304], [2.720336, 0.208589, 38.716292], [2.755143, 0.179251, 46.981651], [0.070739, 2.991149, 30.400043], [0.063208, 2.992089, 38.716292], [-0.009533, 2.943054, 46.986796]]}}, "run_times": ["r²SCAN relaxation of a strained layer in the DFT code, 4 runs (20 atoms): 43 to 106 s each on 16 vCPUs (AMD EPYC, Intel Xeon).", "r²SCAN bands and permittivity of a strained layer in the DFT code (20 atoms): 473 s on 16 vCPUs (Intel Xeon).", "r²SCAN, HSE06, dielectric-dependent hybrid and spin–orbit levels of a strained layer in the DFT code, 2 runs (20 atoms): 160 to 288 s each on 16 vCPUs (AMD EPYC, Intel Xeon).", "r²SCAN bands and permittivity of a strained layer in the DFT code (20 atoms): 102 s on 16 vCPUs (Intel Xeon).", "r²SCAN relaxation of the superlattice (120 atoms): 576 s on 16 vCPUs (Intel Xeon)."]}